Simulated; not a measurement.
{"film": "MoSi2", "face": "tetragonal MoSi₂(112)", "precursor": "Mo(CO)6", "co_reactants": ["SiCl4", "H2"], "about": "A calculated cycle of thermal atomic layer deposition (ALD), in growth on one face of the film itself, so it says nothing of nucleation on another material. Its values are calculated, and use a measurement only where they say so. The precursor and the process may never have been tried, and volatility wasn't calculated. * marks an adsorbed species, (g) a gas and (s) a solid. Formulas show which atoms are joined, and no multiple bonds.", "caveat": "In rev-vdW-DF2's tests of this slab with Cl, CO and an adatom, a finer k-mesh than the energies' moved an energy of adsorption by up to 0.02 eV (1.8%), a wider cell (where the site was the same) by 0.03 eV (2.3%), and more held layers by 0.09 eV (7.4%), where the percentages are of those energies' mean size. Its outer atoms shift off their symmetric places, in patterns that lie within 0.02 eV a cell of one another. The film is taken to be this form of the crystal, though it may grow in another, or be amorphous.", "series": ["Thermal ALD on tetragonal MoSi₂(112) with SiCl4 and then H2, in which the metal's precursor changes", "Thermal ALD on tetragonal MoSi₂(112) from Mo(CO)6, in which the co-reactant changes", "Thermal ALD from Mo(CO)6 and SiCl4 and then H2, in which the film or its face changes"], "conditions": "Mo(CO)6 at 10 Pa for 2 s, then SiCl4 at 100 Pa for 10 s, then H2 at 100 Pa for 10 s, each followed by 5 s in vacuum.", "method": {"slab": "The slab was cut from the crystal at rev-vdW-DF2's lattice (a = 3.215, c = 7.867 Å), and is 8.3 Å thick, with its lowest 57% of atoms held and Si outermost. In rev-vdW-DF2 it had the lowest surface energy of 19 endings of 9 low-index faces that aren't polar, each in its smallest cell, at chemical potentials midway between those of the film's equilibria with its two neighbouring solids.", "dft": "Plane-wave PAW DFT in our DFT code. Each adsorbed fragment and each step was calculated alone on a slab about 11 to 14 Å wide. Learned potentials proposed poses and paths, and rev-vdW-DF2 gave the structures and the adsorbates' harmonic vibrations. r²SCAN+rVV10, optB88-vdW and RPBE are single points on those. optB88-vdW is close kin to rev-vdW-DF2, so their agreement shows little. RPBE has no dispersion, and can leave a molecule unbound on those structures, which acts as a false barrier to its landing, so its kinetics means little for bulky precursors.", "network": "The steps were listed by rule: the loss of each ligand, the scissions of small fragments, chosen transfers of H and of ligands, and the ways to volatile products. A step outside that list may be faster. A metal complex or silane that any of our cycles doses is taken only in the pose in which it lands, even where a step makes it on the face. Some have a form that is lower by 0.2 to about 2 eV, so such a step can be far too slow. No step here joins C* to C2*, which can matter. ", "rates": "Harmonic transition-state theory, on the adsorbates' own modes less a saddle's lowest, with those under 50 cm⁻¹ raised to that, and ideal gases with their full entropy. There's no tunnelling, and equivalent paths count once. Diffusion and a molecule's landing in its adsorbed state are assumed to have no barrier. An atom joins or leaves a solid, with no barrier, as a bare adatom. On a flat face a lone one usually lies well above the solid, so the last ligand may leave more easily at a real step or island. A metal atom can also do so with one of the face's O, as at a kink, and in a further run with one halogen. Either can give etching, which may or may not be real. Where DFT's layers of a compound film's own elements, or of Al or Zn, gather into islands, atoms also pass straight between those and the solids, which can speed etching as well as growth, though a step's values are a lone adatom's. Other atoms first have to leave theirs.", "simulation": "Our own mean-field rate equations, with 15 sites a nm² and nothing fitted to measurements, ran from the clean face for up to 100 cycles. Residues can go on building up for thousands, so even a growth that isn't marked as still changing may later fall, or stop. By-products never return, one with a metal, Si or B but no C or H leaves no faster than its vapour pressure in that functional allows (where it isn't also a reactant, and the calculated solids and 100 Pa of O2 can make it up; RPBE's is often many powers of ten above the others', and can give false etching), and the face keeps its structure. In a cycle, residues stay on top and block the face, and a solid that their chemical potentials favour is only noted. The precursor was also run by itself, on the steps that all its cycles on this face share, and once more with its metal's carbides, nitrides, oxides and phosphides free to grow and one atomic layer of the film within reach. Any carbon of its own can also become graphite, with no barrier, in a third such run, and in no other. In those three its own O, and its N except on a nitride, are crowded as its other fragments are. No other solid has a surface of its own, so the model can miss the growth of an oxide that ends a real window. The cycles ended sooner only where they repeated exactly, or were very slow to integrate. Any others are marked as still changing if their deposit varied by over 5% plus 0.005 atoms a nm² in the last 30, unless they swing. A swing's mean can depend on the time steps. The metal and each calculated compound of the film's two elements can grow, with no barrier to nucleation or to mixing, though a bare metal atom reaches a compound only through its pure solid, and one atomic layer of the earlier film can react in each cycle, or in the whole of a reactant's run by itself. Many windows rest on that depth. Si or B that nothing takes up stays adsorbed, so its dose limits itself by assumption. Bare foreign adatoms that are under 1e-20 a site name no solid, unless the face also holds islands of them, or bare carbon chains.", "crowding": "A fragment's binding weakens as in DFT's layers of it, or of one with the same two or more atoms other than H, and steeply beyond the densest, which a small cell can make too sharp for a large ligand. Any other, and NH3, is raised by the layer's spreading pressure times its van der Waals footprint, and if it's volatile by at most its binding. Any attraction in DFT's layers is left out, unless single atoms gather into islands. A gas with a calculated vapour pressure counts as volatile above 1e-4 Pa, a sharp switch that can itself start or stop the growth. Only this cycle's own layers lend their curves, so another cycle on this face may crowd the same fragment differently. A molecule that may lie on top of the layer takes almost no room, so one that evaporates slowly can pile up past a layer. A metal complex's saddle is raised as its reactants are, and any other by the mean of its two sides. There are no hydrogen bonds between unlike species, so NH3 and H2O are hindered too much. In 5678 of our rev-vdW-DF2 calculations of a fragment or a saddle in a layer of another, made after this rule was chosen, the mean rise was 0.52 eV, and 0.80 eV by this rule, whose mean error was 0.50 eV (77% of the rises' mean size). 40% of those layers were of O, CO, Cl or F, and 75% on pure metals. A full layer can jam, since a step's products need their whole size in it, which can give a false lack of growth. Growth can be very sensitive to those sizes: making one residue 7% smaller cut one cycle's a hundredfold, and giving fragments that differ only in H their own sizes, in place of one, moved some onsets by over 200 K, in several functionals alike. The model also assumes that H crowds only H, that bare metal atoms crowd only each other, that a co-reactant's own O, N, halogen, Si, B, Al or Zn species crowd only each other (but for O beside a halide or oxide precursor), and that all the rest crowd each other. In DFT's layers those groups do crowd each other. The assumption stands in for a real layer's defects and for reactions on top of it, so the groups' amounts can add up to more than a real face holds. One further run has a single group."}, "checks_against_measurements": ["This model missed our pass mark against published processes (70% of each outcome right, and temperatures within 50 K, better than guessing their median and 75% in order). So did an earlier version, whose cases guided its changes. It ran at its own doses, on flat faces, and is fitted to no case, but wasn't built blind to any. Growth counted, self-limited or not, at any temperature that the paper tried, unless one foreign solid stayed favoured. The figures are rev-vdW-DF2's. Its new cases are too few for a pass. Of 6 processes that grew the metal, it grew it in 3, but all of those are just old cases with one more dose. In 6 that grew an oxide or a nitride, it grew no metal, but nothing else either. For 7 precursors, its temperatures of decomposition were a mean 219 K from the published ones (42% of the absolute temperature; +162 K with its sign), or 120 K (23%; +40 K) if their carbon can become graphite, against 85 K for guessing their median. Many of the published ones are only upper bounds, and one is disputed. On the old cases, which are no test of the changes, it grew the metal in 19 of the 24 that did (RPBE in 4, and rev-vdW-DF2 in 2 if every adsorbate crowds every other), and wrongly in 3 of the 11 that didn't. It was off by 78 K (16%; +58 K) in 18 lowest reported temperatures of growth, against 47 K for guessing, and by 267 K (50%; +255 K) in 8 of decomposition, or 126 K (24%; +37 K) with graphite, against 86 K. Temperatures outside 50 to 650 °C count as those ends, and without graphite 9 of the 15 precursors didn't decompose below 650 °C. Most of the processes that grew the metal burn the ligands of Ru, Rh or Ir, and none confirms the model's growth from a chloride, or of a silicide or an aluminide.", "Against the tabulated enthalpies of 26 whole reactions of 12 precursors (halides, carbonyls and RuO₄), for each molecule of precursor, the mean absolute error was 1.57 eV (47% of the mean size) in rev-vdW-DF2, 1.59 (47%) in r²SCAN+rVV10, 1.94 (57%) in optB88-vdW and 1.76 (52%) in RPBE. Every one was too far uphill in every method, so the methods' spread doesn't show this error. VASP repeated three of them in all but RPBE, and was a further 0.05 to 0.36 eV uphill (2% to 13% of the error). In rev-vdW-DF2, 93 differences between them of over 0.3 eV (5.1 on average) were 15% off, and 95% had the right sign. So rev-vdW-DF2 missed our pass mark (0.5 eV and 15%). For 3 that burn two precursors' ligands, the mean absolute error was 5.53 eV (8.9% of the mean size) in rev-vdW-DF2, 4.46 (7.1%) in r²SCAN+rVV10, 5.67 (9.1%) in optB88-vdW and 4.88 (7.8%) in RPBE. So rev-vdW-DF2 missed our pass mark (the same).", "Against 15 barriers of small molecules on Ru, Rh, Ir and NiAl, derived from measurements (three are those of functionals that match molecular beams, one of them RPBE), the mean absolute error was 0.41 eV (46% of the mean size) in rev-vdW-DF2, 0.50 (55%) in r²SCAN+rVV10, 0.35 (39%) in optB88-vdW and 0.16 (18%) in RPBE. On average rev-vdW-DF2 put the 7 from the gas 0.56 eV (77%) too low, the 5 splittings on the surface 0.29 eV (31%) too low and the 3 recombinations 0.28 eV (22%) too high. In rev-vdW-DF2, 29 differences between them of over 0.2 eV (0.87 on average) were 58% off, and 86% had the right sign. So rev-vdW-DF2 missed our pass mark (0.2 eV and 25%, with differences under 50% off and 85% right in sign). RPBE met it. Trends between faces are barely tested. No measured case had a halogen, a precursor or a large ligand, or was on Mo or a silicide.", "Against 9 binding energies of H, O and small molecules on Ru, Rh and Ir, derived from measurements, the mean absolute error was 0.33 eV (29% of the mean size) in rev-vdW-DF2, 0.49 (43%) in r²SCAN+rVV10, 0.33 (29%) in optB88-vdW and 0.29 (25%) in RPBE. In rev-vdW-DF2, all of them were too strong. RPBE's error is mostly that of NH₃ and two alkanes, which it binds too weakly or not at all. In rev-vdW-DF2, 7 differences between them of over 0.2 eV (0.61 on average) were 25% off, and 100% had the right sign. So rev-vdW-DF2 missed our pass mark (0.2 eV and 25%, with differences under 50% off and 85% right in sign). Trends between faces are barely tested. No measured case had a halogen, a precursor or a large ligand, or was on Mo or a compound."], "this_network": {"fragments": 61, "steps": {"with a saddle": 84, "with no saddle on their lowest proposed path": 3, "dropped, since a fragment of theirs falls apart by itself": 1}, "layers": 16}, "how_steps_are_given": "Each functional's list is the reaction energy and the barrier (electronic, in eV), and log10 of the rate constant per second at 200, 300 and 400 °C. All are for the bare face, and count from reactants that lie apart, so crowding changes them. A rate is the constant times each reactant's coverage, and a landing's is for one site at its dose's pressure. The bonds and the prefactor are rev-vdW-DF2's, and the prefactor goes with the electronic barrier at 300 °C. The lists of fastest steps rank only scissions, chosen transfers and desorption, and not additions or most other reverse steps, which may be faster.", "cycle": {"simulation": "rev-vdW-DF2's at 400 °C", "outcome": "no growth of MoSi2", "route": "A closed route for one unit of film, which doesn't run at any useful rate. It's pieced together from the commonest steps in any of that simulation's cycles, with a preference for taking up a co-reactant and for ordinary by-products.", "net": {"reaction": "Mo(CO)6(g) + 2 SiCl4(g) + 4 H2(g) → MoSi2(s) + 6 CO(g) + 8 HCl(g)", "electronic energy, and free energy at 200, 300 and 400 °C with each gas at 1 bar, in eV": {"rev-vdW-DF2": [9.58, 4.28, 3.25, 2.22], "r²SCAN+rVV10": [10.06, 4.77, 3.73, 2.71], "optB88-vdW": [10.2, 4.91, 3.87, 2.85], "RPBE": [8.65, 3.36, 2.32, 1.29]}, "agreement": "The functionals agree on the sign at 300 °C, where they differ by up to 1.55 eV, or 47% of its mean size.", "by_other_methods": {"about": "Enthalpy at 298 K, partly from measurement. The gases and the solid's free atoms are in each method, in Gaussians, with rev-vdW-DF2's vibrations. The atoms condense by their elements' measured enthalpies of sublimation (CRC Handbook, 2000), and a compound forms from its elements in rev-vdW-DF2. It has no spin–orbit coupling, whose lowering of a heavy atom would put deposition further downhill. No rate or simulation uses it. Against the tabulated enthalpies of 12 reductions of gaseous halides and oxides by H₂, the mean absolute error was 0.46 eV (20% of the mean size) in ωB97M-V, 0.55 (23%) in ωB97M(2) and 0.35 (15%) in CCSD(T). So ωB97M-V missed our pass mark (0.5 eV and 15%). On the 26 reactions by which the slabs' methods were checked, the mean absolute error was 0.72 eV (21% of the mean size) in ωB97M-V, 0.85 (25%) in ωB97M(2) and 0.32 (9.4%) in CCSD(T). On the 3 that burn ligands, the mean absolute error was 1.68 eV (2.7% of the mean size) in ωB97M-V, 1.68 (2.7%) in ωB97M(2) and 0.32 (2.1%) in CCSD(T) (on the 1 that gave a value). No scored case had Rh or Ir.", "enthalpy_at_25_°C_eV": {"CCSD(T)": 6.86, "ωB97M-V": 6.85, "ωB97M(2)": 7.52}}}, "doses": [{"dose": "Mo(CO)6", "sum": "Mo(CO)6(g) + 2 Si* → MoSi2(s) + 6 CO(g)", "steps": [{"step": "Mo(CO)6(g) → Mo(CO)6*", "rev-vdW-DF2": [-0.54, 0.0, 3.7, 2.8, 2.3], "r²SCAN+rVV10": [-0.63, 0.0, 3.7, 3.6, 3.0], "optB88-vdW": [-0.64, 0.0, 3.7, 3.7, 3.0], "RPBE": [1.01, 1.01, -12.8, -10.8, -9.3]}, {"step": "Mo(CO)6* → Mo(CO)5* + CO*", "rev-vdW-DF2": [-0.49, 0.68, 5.1, 6.4, 7.3], "r²SCAN+rVV10": [-0.49, 0.76, 4.2, 5.6, 6.6], "optB88-vdW": [-0.44, 0.71, 4.8, 6.1, 7.0], "RPBE": [-0.6, 3.6, 5.1, 6.2], "bonds_at_the_saddle": "Mo–C 3.10 Å", "log10_prefactor": 12.4}, {"step": "Mo(CO)5* → Mo(CO)4* + CO*", "rev-vdW-DF2": [-0.43, 0.38, 8.2, 8.8, 9.3], "r²SCAN+rVV10": [-0.39, 0.44, 7.5, 8.3, 8.8], "optB88-vdW": [-0.17, 0.47, 7.2, 8.0, 8.6], "RPBE": [0.12, 0.63, 5.5, 6.6, 7.4], "bonds_at_the_saddle": "Mo–C 2.65 Å", "log10_prefactor": 12.2}, {"step": "Mo(CO)4* → Mo(CO)3* + CO*", "rev-vdW-DF2": [-0.26, 3.1, 4.9, 6.3], "r²SCAN+rVV10": [-0.17, 1.06, 2.2, 4.2, 5.6], "optB88-vdW": [-0.29, 0.94, 3.5, 5.3, 6.5], "RPBE": [-0.5, 0.75, 5.5, 7.0, 8.0], "bonds_at_the_saddle": "Mo–C 2.63 Å", "log10_prefactor": 13.5}, {"step": "Mo(CO)3* → Mo(CO)2* + CO*", "rev-vdW-DF2": [0.52, 0.72, 5.3, 6.6, 7.5], "r²SCAN+rVV10": [0.61, 0.8, 4.5, 5.9, 6.9], "optB88-vdW": [0.5, 0.75, 5.0, 6.3, 7.3], "RPBE": [0.52, 0.84, 4.0, 5.5, 6.6], "bonds_at_the_saddle": "Mo–C 2.31 Å", "log10_prefactor": 12.9}, {"step": "Mo(CO)2* → Mo(CO)* + CO*", "rev-vdW-DF2": [1.2, 1.56, -3.9, -1.0, 1.0], "r²SCAN+rVV10": [1.31, 1.6, -4.3, -1.3, 0.8], "optB88-vdW": [1.2, 1.56, -3.8, -1.0, 1.1], "RPBE": [1.25, 1.51, -3.3, -0.5, 1.4], "bonds_at_the_saddle": "Mo–C 2.86 Å", "log10_prefactor": 12.8}, {"step": "Mo(CO)* → Mo* + CO*", "rev-vdW-DF2": [1.21, 1.21, -0.3, 1.9, 3.4], "r²SCAN+rVV10": [1.37, 1.37, -2.0, 0.7, 2.5], "optB88-vdW": [1.21, 1.21, -0.4, 1.7, 3.2], "RPBE": [1.33, 1.35, -2.2, 0.3, 2.0], "bonds_at_the_saddle": "Mo–C 2.63 Å", "log10_prefactor": 12.6}, {"step": "CO* → CO(g)", "times": "6", "rev-vdW-DF2": [0.76, 0.76, 8.5, 9.8, 10.6], "r²SCAN+rVV10": [0.72, 0.72, 9.0, 10.2, 11.0], "optB88-vdW": [0.73, 0.73, 8.8, 10.0, 10.8], "RPBE": [0.32, 0.32, 13.0, 13.1, 13.1], "log10_prefactor": 16.5}, {"step": "Mo* → Mo(s)", "reaction_energy_eV": {"rev-vdW-DF2": -0.7, "r²SCAN+rVV10": -0.64, "optB88-vdW": -0.71, "RPBE": -0.48}}, {"step": "1/2 Mo(s) + Si* → 1/2 MoSi2(s)", "times": "2", "reaction_energy_eV": {"rev-vdW-DF2": -0.72, "r²SCAN+rVV10": -0.85, "optB88-vdW": -0.66, "RPBE": -0.72}}]}, {"dose": "SiCl4", "sum": "2 SiCl4(g) → 8 Cl* + 2 Si*", "steps": [{"step": "SiCl4(g) → SiCl4*", "times": "2", "rev-vdW-DF2": [-0.41, 0.0, 4.8, 4.8, 4.7], "r²SCAN+rVV10": [-0.42, 0.0, 4.8, 4.8, 4.7], "optB88-vdW": [-0.52, 0.0, 4.8, 4.8, 4.7], "RPBE": [0.23, 0.23, -0.9, -0.3, 0.2]}, {"step": "SiCl4* → SiCl3* + Cl*", "times": "2", "rev-vdW-DF2": [-1.45, 4.0, 5.5, 6.5], "r²SCAN+rVV10": [-1.54, 0.95, 2.5, 4.3, 5.5], "optB88-vdW": [-1.46, 0.87, 3.4, 5.0, 6.1], "RPBE": [-1.36, 1.13, 0.7, 2.7, 4.2], "bonds_at_the_saddle": "Si–Cl 2.16 Å", "log10_prefactor": 12.7}, {"step": "SiCl3* → SiCl2* + Cl*", "times": "2", "rev-vdW-DF2": [-0.32, 0.23, 10.1, 10.5, 10.8], "r²SCAN+rVV10": [-0.35, 0.3, 9.3, 9.8, 10.2], "optB88-vdW": [-0.26, 0.34, 8.8, 9.5, 9.9], "RPBE": [-0.12, 0.61, 6.0, 7.1, 7.9], "bonds_at_the_saddle": "Cl–Si 2.62 Å", "log10_prefactor": 12.5}, {"step": "SiCl2* → SiCl* + Cl*", "times": "2", "rev-vdW-DF2": [-0.26, 0.29, 9.4, 10.0, 10.4], "r²SCAN+rVV10": [-0.31, 0.37, 8.6, 9.3, 9.8], "optB88-vdW": [-0.18, 0.32, 9.1, 9.7, 10.1], "RPBE": [-0.37, 0.32, 9.2, 9.8, 10.2], "bonds_at_the_saddle": "Cl–Si 2.32 Å", "log10_prefactor": 12.6}, {"step": "SiCl* → Cl* + Si*", "times": "2", "rev-vdW-DF2": [-0.59, 0.3, 9.5, 10.1, 10.4], "r²SCAN+rVV10": [-0.56, 0.52, 7.2, 8.1, 8.8], "optB88-vdW": [-0.61, 0.23, 10.3, 10.7, 11.0], "RPBE": [-0.62, 0.35, 9.0, 9.6, 10.1], "bonds_at_the_saddle": "Si–Cl 2.22 Å", "log10_prefactor": 12.7}]}, {"dose": "H2", "sum": "4 H2(g) + 8 Cl* → 8 HCl(g)", "steps": [{"step": "H2(g) → H2*", "times": "4", "rev-vdW-DF2": [-0.06, 0.0, 5.8, 5.7, 5.7], "r²SCAN+rVV10": [-0.06, 0.0, 5.8, 5.7, 5.7], "optB88-vdW": [-0.08, 0.0, 5.8, 5.7, 5.7], "RPBE": [0.02, 0.02, 5.8, 5.7, 5.7]}, {"step": "H2* → 2 H*", "times": "4", "rev-vdW-DF2": [-0.98, 0.7, 3.0, 4.2, 4.9], "r²SCAN+rVV10": [-1.19, 0.66, 3.4, 4.5, 5.2], "optB88-vdW": [-1.0, 0.76, 2.4, 3.6, 4.5], "RPBE": [0.78, 2.2, 3.4, 4.3], "bonds_at_the_saddle": "H–H 0.95 Å", "log10_prefactor": 10.3}, {"step": "Cl* + H* → HCl*", "times": "8", "rev-vdW-DF2": [1.75, 1.96, -7.1, -3.6, -1.1], "r²SCAN+rVV10": [1.94, 2.19, -9.5, -5.5, -2.7], "optB88-vdW": [1.8, 2.05, -8.0, -4.3, -1.7], "RPBE": [1.74, 2.02, -7.7, -4.0, -1.5], "bonds_at_the_saddle": "Cl–H 1.47 Å", "log10_prefactor": 13.7}, {"step": "HCl* → HCl(g)", "times": "8", "rev-vdW-DF2": [0.27, 0.27, 11.5, 11.9, 12.1], "r²SCAN+rVV10": [0.29, 0.29, 11.3, 11.7, 12.0], "optB88-vdW": [0.3, 0.3, 11.2, 11.6, 11.9], "RPBE": [-0.01, 0.0, 13.0, 13.1, 13.1], "log10_prefactor": 14.2}]}]}, "competing_reactions": {"fastest_steps_of_each_reactant_and_ligand": {"Mo(CO)6*": [{"step": "Mo(CO)6* → Mo(CO)6(g)", "rev-vdW-DF2": [0.54, 0.54, 13.0, 13.1, 13.1], "r²SCAN+rVV10": [0.63, 0.63, 12.0, 13.1, 13.1], "optB88-vdW": [0.64, 0.64, 11.9, 13.0, 13.1], "RPBE": [-1.01, 0.0, 13.0, 13.1, 13.1], "log10_prefactor": 17.8}, {"step": "Mo(CO)6* → Mo(CO)5* + CO*", "values": "as above"}], "SiCl4*": [{"step": "SiCl4* → SiCl4(g)", "rev-vdW-DF2": [0.41, 0.41, 12.0, 12.5, 12.9], "r²SCAN+rVV10": [0.42, 0.42, 11.8, 12.4, 12.8], "optB88-vdW": [0.52, 0.52, 10.8, 11.6, 12.1], "RPBE": [-0.23, 0.0, 13.0, 13.1, 13.1], "log10_prefactor": 16.1}, {"step": "SiCl4* → SiCl3* + Cl*", "values": "as above"}], "H2*": [{"step": "H2* → H2(g)", "rev-vdW-DF2": [0.06, 0.06, 11.5, 11.4, 11.4], "r²SCAN+rVV10": [0.06, 0.06, 11.5, 11.5, 11.4], "optB88-vdW": [0.08, 0.08, 11.3, 11.3, 11.2], "RPBE": [-0.02, 0.0, 12.3, 12.1, 12.0], "log10_prefactor": 12.0}, {"step": "H2* → 2 H*", "values": "as above"}], "CO*": [{"step": "CO* → CO(g)", "values": "as above"}, {"step": "CO* → C* + O*", "rev-vdW-DF2": [-0.61, 0.77, 4.2, 5.6, 6.5], "r²SCAN+rVV10": [-0.75, 0.64, 5.6, 6.7, 7.5], "optB88-vdW": [-0.7, 0.74, 4.6, 5.9, 6.8], "RPBE": [-0.28, 1.02, 1.6, 3.4, 4.6], "bonds_at_the_saddle": "C–O 1.83 Å", "log10_prefactor": 12.4}]}, "the_precursor_alone": {"about": "One dose and purge of the precursor on the clean face at 400 °C, in rev-vdW-DF2's simulation.", "gases_given_off_less_taken_up_per_nm2": {"CO(g)": 0.045, "Mo(CO)6(g)": -0.0076}, "left_on_each_nm2": {}, "one_of_its_routes": "3/7 MoSi2(s) + Mo(CO)6(g) → 2/7 Mo5Si3(s) + 6 CO(g)", "steps": [{"step": "Mo(CO)6(g) → Mo(CO)6*", "values": "as above"}, {"step": "Mo(CO)6* → Mo(CO)5* + CO*", "values": "as above"}, {"step": "Mo(CO)5* → Mo(CO)4* + CO*", "values": "as above"}, {"step": "Mo(CO)4* → Mo(CO)3* + CO*", "values": "as above"}, {"step": "Mo(CO)3* → Mo(CO)2* + CO*", "values": "as above"}, {"step": "Mo(CO)2* → Mo(CO)* + CO*", "values": "as above"}, {"step": "Mo(CO)* → Mo* + CO*", "values": "as above"}, {"step": "CO* → CO(g)", "times": "6", "values": "as above"}, {"step": "Mo* → Mo(s)", "values": "as above"}, {"step": "5/7 MoSi2(s) → 1/7 Mo5Si3(s) + Si*", "times": "2", "reaction_energy_eV": {"rev-vdW-DF2": 0.59, "r²SCAN+rVV10": 0.69, "optB88-vdW": 0.53, "RPBE": 0.58}}, {"step": "1/2 Mo(s) + Si* → 1/2 MoSi2(s)", "times": "2", "values": "as above"}]}, "by_thermodynamics": {"about": "Each reactant's most favourable overall reaction by itself or with the film, whatever its rate, among the calculated solids and this network's gases, by rev-vdW-DF2's free energy at 300 °C.", "Mo(CO)6": {"reaction": "8/3 MoSi2(s) + Mo(CO)6(g) → 3 SiO2(s) + 11/3 MoC(s) + 7/3 SiC(s)", "electronic energy, and free energy at 200, 300 and 400 °C with each gas at 1 bar, in eV": {"rev-vdW-DF2": [-16.04, -13.98, -13.54, -13.11], "r²SCAN+rVV10": [-17.69, -15.62, -15.19, -14.76], "optB88-vdW": [-17.06, -15.0, -14.56, -14.13], "RPBE": [-11.24, -9.18, -8.74, -8.31]}, "agreement": "The functionals agree on the sign at 300 °C, where they differ by up to 6.45 eV, or 50% of its mean size."}, "SiCl4": "none", "H2": "none"}, "decomposition_in_the_gas": {"method": "Single points in Gaussian bases in our DFT code, on PBE0-D3(BJ) structures, for the single steps that a search with the learned potential OrbMol-v2 found likeliest. Saddles have transition-state theory's rates, and bonds that break without one a ceiling, from rejoining at every collision. The rates are for 10 Pa of the vapour in 100 Pa of N2, and are forward ones alone, so less is lost where the products rejoin. Surfaces, chains and routes of several steps aren't counted, and can be far faster. Against 5 measured rates of silanes' and aluminium alkyls' eliminations at high pressure, the rates were off by a mean factor of 18.1 in ωB97M-V, 19.8 in PBE0-D3(BJ) and 86.0 in r²SCAN-D4. As free-energy barriers, in ωB97M-V, 8 differences between them of over 0.2 eV (0.68 on average) were 29% off, and 100% had the right sign. So ωB97M-V missed our pass mark (tenfold, with differences under 50% off and 85% right in sign). No transition metal's rate was checked, nor the slowing at low pressure. These rates aren't in the simulation.", "Mo(CO)6": {"fastest_at_400_°C": "Mo(CO)6 → Mo(CO)5 + CO", "log10 of a ceiling on the calculated channels' forward rate per second at 200, 300 and 400 °C": {"ωB97M-V": [1.6, 4.4, 5.6], "PBE0-D3(BJ)": [0.0, 3.2, 5.1], "r²SCAN-D4": [0.0, 3.2, 5.1], "ωB97M(2)": [0.3, 3.5, 5.2], "CCSD(T)": [1.2, 4.1, 5.5]}}, "SiCl4": {"fastest_at_400_°C": "SiCl4 → SiCl3 + Cl", "log10 of a ceiling on the calculated channels' forward rate per second at 200, 300 and 400 °C": {"ωB97M-V": [-33.7, -25.2, -19.3], "PBE0-D3(BJ)": [-31.8, -23.6, -18.0], "r²SCAN-D4": [-31.6, -23.5, -17.9], "ωB97M(2)": [-33.3, -24.9, -19.1], "CCSD(T)": [-32.7, -24.4, -18.6]}}, "H2": {"fastest_at_400_°C": "H2 → 2 H", "log10 of a ceiling on the calculated channels' forward rate per second at 200, 300 and 400 °C": {"ωB97M-V": [-39.8, -31.6, -25.8], "PBE0-D3(BJ)": [-38.0, -30.1, -24.5], "r²SCAN-D4": [-39.4, -31.3, -25.6], "ωB97M(2)": [-39.8, -31.6, -25.8], "CCSD(T)": [-40.2, -31.9, -26.1]}}}}, "simulated_growth": {"about": "Simulated every 25 °C. Growth is the metal's atoms a nm² in the last cycle, and counts from 0.15. It's unlimited, as in chemical vapour deposition, if it's over 30 or if a dose of the precursor by itself still deposits over a quarter as much after 200 to 1,900 s of it, on the shared steps, which lack any traps or routes that this cycle's add. That deposit may then still be changing, by tenfold or more. What one reactant deposits otherwise is named at about that share, and etching is a net loss of the metal. Such rates assume an endless supply of gas. Self-limited growth needn't be saturated, since the cycle may clear the residues that stop a reactant by itself. A window is where growth is self-limited, the metal's share of the deposit is within 9 at.% of the film's, the precursor doesn't go on depositing with its residues, and no foreign solid is named. One is named only if it's favoured at the end of every dose (in unlimited growth, of the precursor's), among the elements and the incomplete set of compounds, nearly all binary, that were calculated. The face also has to hold over one atom a nm² of each of its foreign elements, even if only in whole ligands, so a solid may be favoured within a window too. Of several, the one that gains most for each of its atoms is named, though another may be more stable. All four functionals put every checked deposition from a halide, a carbonyl or RuO4 too far uphill, by about half of its enthalpy's mean size, so a lack of growth, or etching, may be false even where they agree.", "doubt": "The precursor's carbon has no sink in the model's main runs, so any that stays shuts the face, and limits the growth by assumption. A lack of deposition by the precursor alone, or a window's upper end, is therefore no sign that it's stable. In the other limit, if its carbon can also become graphite with no barrier, which may be too easy, the precursor alone still stops up to 650 °C in rev-vdW-DF2. Other residues, or fragments that don't reach bare C, can still shut the face, so that is no sign of stability either.", "rev-vdW-DF2": {"outcomes": {"50 to 650 °C": "no growth of MoSi2"}, "°C": [100, 150, 200, 250, 300, 350, 400], "Mo in a cycle": [0, 0, 0, 0, 0, 0.0057, 0.0076], "Si in a cycle": [0, 0, 0, 0.0057, 0, 0.011, 0.015], "Mo from the precursor alone, with no sink for its carbon": [0, 0, 0, 0.005, 0.005, 0.0057, 0.0076], "Mo from the precursor alone, if its residues can form solids, and its carbon graphite, with no barrier": [0, 0, 0, 0.005, 0.005, 0.0057, 0.0076], "still_changing_in_the_last_cycle": "300 and 625 °C", "C left in broken ligands by its first dose": [0, 0, 0, 0, 0, 0, 0], "at_400_°C_where_the_cycles_give_no_growth": {"left_on_each_nm2": {"Si*": 3.5, "Cl*": 0.6, "H*": 0.095}, "most_limiting_step": "Mo(CO)6* → Mo(CO)5* + CO*, in the dose and purge of Mo(CO)6. Its barrier on the bare face is 0.68 eV. Made ten times faster both ways, it raises the growth a few cycles later from 0.0076 to 0.075, the most of 14 tried that pile up no residue. Over the last 20 of 200 more cycles the mean growth is 0.075 with that haste, and 0.0076 without."}}, "r²SCAN+rVV10": {"outcomes": {"50 to 650 °C": "no growth of MoSi2"}, "°C": [100, 150, 200, 250, 300, 350, 400], "Mo in a cycle": [0, 0, 0, 0, 0, 0.0062, 0.0082], "Si in a cycle": [0, 0, 0, 0, 0, 0, 0.0064], "Mo from the precursor alone, with no sink for its carbon": [0, 0, 0, 0, 0.0079, 0.0063, 0.0083], "Mo from the precursor alone, if its residues can form solids, and its carbon graphite, with no barrier": [0, 0, 0, 0, 0.0079, 0.0063, 0.0083], "C left in broken ligands by its first dose": [0, 0, 0, 0, 0, 0, 0], "at_400_°C_where_the_cycles_give_no_growth": {"left_on_each_nm2": {"Cl*": 1.7, "H*": 0.65}, "most_limiting_step": "Mo(CO)6* → Mo(CO)5* + CO*, in the dose and purge of Mo(CO)6. Its barrier on the bare face is 0.76 eV. Made ten times faster both ways, it raises the growth a few cycles later from 0.0082 to 0.081, the most of 13 tried that pile up no residue. Over the last 20 of 200 more cycles the mean growth is 0.076 with that haste, and 0.0082 without."}}, "optB88-vdW": {"outcomes": {"50 to 125 °C": "no growth of MoSi2", "150 to 175 °C": "no growth of MoSi2, with solid SiC favoured", "200 to 650 °C": "no growth of MoSi2"}, "°C": [100, 150, 200, 250, 300, 350, 400], "Mo in a cycle": [0, 0, 0, 0.013, 0.017, 0.021, 0.025], "Si in a cycle": [0, 0, 0.0051, 0, 0, 0.0089, 0.044], "Mo from the precursor alone, with no sink for its carbon": [0, 0, 0, 0.016, 0.02, 0.021, 0.025], "Mo from the precursor alone, if its residues can form solids, and its carbon graphite, with no barrier": [0, 0, 0, 0.016, 0.02, 0.021, 0.025], "still_changing_in_the_last_cycle": "575 °C", "C left in broken ligands by its first dose": [0, 0, 0, 0, 0, 0, 0], "at_400_°C_where_the_cycles_give_no_growth": {"left_on_each_nm2": {"Cl*": 2.6, "H*": 0.27}, "most_limiting_step": "Mo(CO)6* → Mo(CO)5* + CO*, in the dose and purge of Mo(CO)6. Its barrier on the bare face is 0.71 eV. Made ten times faster both ways, it raises the growth a few cycles later from 0.025 to 0.25, the most of 12 tried that pile up no residue. Over the last 20 of 200 more cycles the mean growth is 0.24 with that haste, and 0.025 without."}}, "RPBE": {"outcomes": {"50 to 650 °C": "no growth of MoSi2"}, "°C": [100, 150, 200, 250, 300, 350, 400], "Mo in a cycle": [0, 0, 0, 0, 0, 0, 0], "Si in a cycle": [0, 0, 0, 0, 0, 0, 0], "Mo from the precursor alone, with no sink for its carbon": [0, 0, 0, 0, 0, 0, 0], "Mo from the precursor alone, if its residues can form solids, and its carbon graphite, with no barrier": [0, 0, 0, 0, 0, 0, 0], "C left in broken ligands by its first dose": [0, 0, 0, 0, 0, 0, 0], "at_400_°C_where_the_cycles_give_no_growth": {"left_on_each_nm2": {"H*": 0.22}}}, "rev-vdW-DF2, if every adsorbate crowds every other": {"50 to 650 °C": "no growth of MoSi2"}, "rev-vdW-DF2, if a metal atom can join or leave the film with one halogen, as at a kink": {"50 to 650 °C": "no growth of MoSi2"}}, "one_simulated_cycle": {"about": "Cycle 100 of rev-vdW-DF2's simulation at 400 °C, on each nm². Only the largest amounts are given.", "doses": [{"dose": "Mo(CO)6", "gases_given_off_less_taken_up": {"CO(g)": 0.045, "H2(g)": 0.026, "Mo(CO)6(g)": -0.0076}, "left_after_its_purge": {"Si*": 3.5, "Cl*": 0.6}, "change_in_solids": {}}, {"dose": "SiCl4", "gases_given_off_less_taken_up": {"SiCl4(g)": -0.033, "H2(g)": 0.0098}, "left_after_its_purge": {"Si*": 3.5, "Cl*": 0.73}, "change_in_solids": {}}, {"dose": "H2", "gases_given_off_less_taken_up": {"HCl(g)": 0.13, "H2(g)": -0.1}, "left_after_its_purge": {"Si*": 3.5, "Cl*": 0.6, "H*": 0.095}, "change_in_solids": {}}], "atoms_still_piling_up_in_each_cycle": {"Si": 0.016}}, "simulated_window_up_to_400_°C": {"rev-vdW-DF2": "none", "r²SCAN+rVV10": "none", "optB88-vdW": "none", "RPBE": "none", "agreement": "No functional has one.", "rev-vdW-DF2, if every adsorbate crowds every other": "none", "rev-vdW-DF2, if a metal atom can join or leave the film with one halogen, as at a kink": "none"}}